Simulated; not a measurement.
{"formula": "CaYCuSi3", "space_group": "Fmmm", "property": "relaxed structure and formation energy", "method": {"name": "r²SCAN", "program": "dft", "known_error": "On alloys and other crystals with few anions or none in our tests, it missed measured formation enthalpies by 0.05 eV per atom and volumes by 1.5% on average. Its competing phases and elements may have used any of our builds. Put on one zero, their energies agreed within 0.13 meV per atom in nine of ten, but about one magnetic run in fifty ended in another state."}, "notes": ["A learned potential took the relaxation's first steps, and DFT finished it. No distortion of lower symmetry was looked for, except any that an order of spins or orbitals brings, so the crystal may be unstable against one.", "The hull is built from a list of measured and predicted phases of these elements, in the same method. Most of those were relaxed by a learned potential and then loosely by DFT, which in a few left the potential's cell as it was.", "In our tests the cohesive energies of 22 transition metals missed by 0.4 eV per atom on average, and a compound carries its elements' errors in proportion.", "The states at the Fermi level are averaged over about 0.1 eV.", "A label such as Si1 counts that element's sites, in the structure's order.", "The formation energy is relative to fcc Ca, hcp Y (ferromagnetic in r²SCAN, unlike the real metal; the moments lower that metal by about 40 meV per Y atom), fcc Cu and diamond Si.", "Our list of phases has no other structure of this formula, so none was compared."], "values": {"formation_energy_eV_per_atom": -0.667, "energy_above_hull_meV_per_atom": 17, "cohesive_energy_eV_per_atom": 4.68, "band_gap_eV": 0.0, "states_at_fermi_level_per_eV_per_atom": 0.34, "unenhanced_sommerfeld_coefficient_mJ_per_K2_per_mol_of_atoms": 0.81, "density_g_per_cm3": 3.96, "volume_Å3_per_atom": 19.36, "magnetic_order": "none", "dimensions_of_bonding": 3, "is_polar": false, "nearest_neighbours_Å": {"Cu–Si": 2.25, "Y–Si": 3.09, "Ca–Si": 3.13}, "neighbours": {"Ca": "10 Si (6 at 3.13 and 4 at 3.14 Å) and 2 Cu at 3.13 Å", "Y": "8 Si (4 at 3.09 and 4 at 3.10 Å) and 4 Cu at 3.12 Å", "Cu": "3 Si (1 at 2.25 and 2 at 2.26 Å), 4 Y at 3.12 Å and 2 Ca at 3.13 Å", "Si1": "1 Cu at 2.25 Å, 2 Si at 2.35 Å, 4 Y at 3.10 Å and 2 Ca at 3.13 Å", "Si2": "1 Cu at 2.26 Å, 2 Si at 2.35 and 2.37 Å, 2 Y at 3.09 Å and 4 Ca (2 at 3.13 and 2 at 3.14 Å)"}, "shortest_distances_of_other_pairs_Å": {"Ca–Y": 3.99}, "lowest_mixture_of_other_formulas": [{"formula": "Ca2CuSi3", "space_group": "Fmmm", "share_of_atoms": 0.5, "formation_energy_eV_per_atom": -0.568, "structure_is_by_analogy": true}, {"formula": "Y2CuSi3", "space_group": "Fmmm", "share_of_atoms": 0.5, "formation_energy_eV_per_atom": -0.8, "structure_is_from": "OQMD"}], "energy_above_that_mixture_meV_per_atom": 17}, "structure": {"cell": {"a": 8.02, "b": 8.388, "c": 13.817}, "sites": [["Ca", "8h", 0, 0.2462, 0], ["Y", "8f", 0.25, 0.25, 0.25], ["Cu", "8i", 0, 0, 0.3335], ["Si", "8i", 0, 0, 0.1704], ["Si", "16n", 0.2455, 0, 0.4142]], "relaxed_in": "r²SCAN", "before_relaxation": {"source": "a calculated one from the Open Quantum Materials Database", "space_group": "Fmmm", "cell": {"a": 8.057, "b": 8.32, "c": 13.871}, "sites": [["Ca", "8h", 0, 0.2457, 0], ["Y", "8f", 0.25, 0.25, 0.25], ["Cu", "8i", 0, 0, 0.3334], ["Si", "8i", 0, 0, 0.1696], ["Si", "16n", 0.246, 0, 0.4145]]}}, "notes_on_the_results": {"notes": ["No lower state came from starting with parallel or opposed spins."]}, "run_times": {"relaxation_and_ground_state": ["The learned potential PET-MAD, first guess at the structure, which DFT may not use (12 atoms): 12 s on 4 vCPUs (AMD EPYC).", "r²SCAN single point, 6 runs (12 atoms): from 10 s (144 k-points, light settings) to 20 s (144 k-points, spin-polarised, light settings) on 4 vCPUs, summing to 1.7 min.", "r²SCAN single point, 5 runs: from 11 s (12 atoms, 400 k-points) to 27 s (24 atoms, 72 k-points, spin-polarised, light settings) on 16 vCPUs, summing to 1.7 min.", "r²SCAN relaxation (12 atoms, 189 k-points, 5 steps): 11 s on 16 vCPUs (Intel Xeon).", "r²SCAN single point with band energies (12 atoms, 180 k-points, bands at 193 k-points): 9 s on 16 vCPUs (AMD EPYC).", "Together these used 39 vCPU-minutes."]}}